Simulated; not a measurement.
{"formula": "Ba8AgZn2", "space_group": "C2/m", "property": "orbital make-up of the electronic states", "method": {"name": "r²SCAN, with Löwdin's projections of the states", "program": "our DFT code", "known_error": "In our tests on 61 crystals, our DFT code and VASP agreed within 0.05 eV on a centre and 1 point on a share nine times in ten, but another choice of orbitals often changes a share by 10 to 60% of itself, and typically moves a centre by 0.1 eV, or by 0.3 for an early metal's d and 0.7 for a metal's p."}, "notes": ["Our DFT code projects the states on free atoms' orbitals, made orthogonal by Löwdin's method, and our own script averages over energy, so counts and shares are approximate.", "A shell's centre is the mean energy of the middle 80% of its filled states, over all its element's atoms, and its marks are the means around their 10% and 90% points. Its count includes its share of the bonds, so a formally empty shell has one too.", "In our tests against measurement (in arXiv:1505.05245 and arXiv:2007.11150), r²SCAN put the d states of Zn and Cd 1.6 to 3.2 eV too high.", "Energies are from the Fermi level, and states are counted down to −12 eV, or −17 for Ba 5p and Zn 3d. A shell may have gaps between its marks, so its centre is a mean and needn't be a level. Weight in a distant band can pull a mark far out, and the centre too.", "Densities of states are of both spins, and are converged to about 5%, except beside narrow peaks and in dips. Those at the Fermi level are averaged over about 0.1 eV, so beside a steep edge they take in its tail.", "The rest of the states lies in shells that aren't named, such as most elements' outer s, or in no orbital, as between the atoms. Most metals' empty p shells aren't projected on, so their neighbours' counts and shares take in part of that weight.", "The empty d shell of Ba is projected on for the shares, and not for the counts.", "The d shell of Ba is wide enough to take in part of the neighbours' states, so its weight at the Fermi level can be too high.", "These states are calculated without spin–orbit coupling, which would split Ba 5p.", "The remaining notes are on the crystal's structure and ground state.", "r²SCAN can give a metal moments that are too large, or that the real one lacks, and can choose the wrong order."], "caution": "The crystal's structure or ground state is in some doubt; see the notes after the results.", "structure": {"cell": {"a": 21.391, "b": 5.871, "c": 8.076, "beta": 102.93}, "sites": [["Ba", "4i", 0.0915, 0, 0.4289], ["Ba", "4i", 0.167, 0, 0.9712], ["Ba", "4i", 0.2882, 0, 0.6668], ["Ba", "4i", 0.4577, 0, 0.1974], ["Ag", "2a", 0, 0, 0], ["Zn", "4i", 0.3074, 0, 0.269]], "relaxed_in": "r²SCAN", "starting_structure": "a calculated one from the Alexandria database"}, "values": {"filled_shells": {"Ba 5p": {"electrons_per_atom": 6.0, "centre_eV": -14.51, "lower_mark_eV": -14.8, "upper_mark_eV": -14.2}, "Ag 4d": {"electrons_per_atom": 9.9, "centre_eV": -4.73, "lower_mark_eV": -4.8, "upper_mark_eV": -4.7}, "Zn 3d": {"electrons_per_atom": 10.0, "centre_eV": -7.02, "lower_mark_eV": -7.1, "upper_mark_eV": -7.0}}, "states_at_the_fermi_level_per_eV_per_atom": 1.04, "mean_states_per_eV_per_atom_in_ranges_from_the_fermi_level": {"−1.5 to 0 eV": 0.89, "−0.3 to 0 eV": 1.15, "0 to 0.3 eV": 1.12, "0 to 1.5 eV": 1.26}, "shares_at_the_fermi_level_percent": {"Ba 5d": 78, "the rest": 22}, "states_at_the_fermi_level_per_eV_per_atom_of_its_element": {"Ba 5d": 1.11, "Ag 4d": 0.033, "Zn 3d": 0.004}}, "ground_state": {"method": "r²SCAN", "program": "our DFT code", "energy_above_hull_meV_per_atom": 50, "magnetic_order": "ferromagnetic", "kind_of_order_is_decided_in_this_method": false}, "notes_on_the_results": {"notes": ["Within 1.5 eV of the Fermi level the density of states, per eV and atom and averaged over about 0.1 eV, is highest (1.66) at +1.15 eV. Within 1.5 eV of the Fermi level it is lowest (0.32) at the lower end of that range.", "The remaining notes are on the crystal's structure and ground state.", "The magnetic order is undecided, since no order with opposed spins was tried."]}, "run_times": {"this_property": ["Our DFT code, r²SCAN single point with density of states, 4 runs (11 atoms, 245 k-points, 1,296-point k-mesh for the density of states, spin-polarised): 5.8 to 12 min each on 16 vCPUs (AMD EPYC), summing to 36 min.", "Of these, the runs added for the analysis of the shells (methods run: r²SCAN) used 4.5 vCPU-hours.", "Of these, the runs added for the analysis of the Fermi level (methods run: r²SCAN) used 5.0 vCPU-hours.", "A calculation may also rest on runs that weren't added for it."]}}